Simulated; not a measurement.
{"formula": "Ti2NiPdCu2Al2", "space_group": "P-4m2", "property": "orbital make-up of the electronic states", "method": {"name": "r²SCAN, with Löwdin's projections of the states", "program": "our DFT code", "known_error": "In our tests on 61 crystals, our DFT code and VASP agreed within 0.05 eV on a centre and 1 point on a share nine times in ten, but another choice of orbitals often changes a share by 10 to 60% of itself, and typically moves a centre by 0.1 eV, or by 0.3 for an early metal's d and 0.7 for a metal's p."}, "notes": ["Our DFT code projects the states on free atoms' orbitals, made orthogonal by Löwdin's method, and our own script averages over energy, so counts and shares are approximate.", "A shell's centre is the mean energy of the middle 80% of its filled states, over all its element's atoms, and its marks are the means around their 10% and 90% points. Its count includes its share of the bonds, so a formally empty shell has one too.", "Energies are from the Fermi level, and states are counted down to −12 eV, or −17 for Ti 3d and Al 3p. A shell may have gaps between its marks, so its centre is a mean and needn't be a level. Weight in a distant band can pull a mark far out, and the centre too.", "Densities of states are of both spins, and are converged to about 5%, except beside narrow peaks and in dips. Those at the Fermi level are averaged over about 0.1 eV, so beside a steep edge they take in its tail.", "The rest of the states lies in shells that aren't named, such as most elements' outer s, or in no orbital, as between the atoms. Most metals' empty p shells aren't projected on, so their neighbours' counts and shares take in part of that weight."], "structure": {"cell": {"a": 4.225, "c": 6.078}, "sites": [["Ti", "2g", 0, 0.5, 0.2363], ["Ni", "1a", 0, 0, 0], ["Pd", "1c", 0.5, 0.5, 0.5], ["Cu", "1b", 0.5, 0.5, 0], ["Cu", "1d", 0, 0, 0.5], ["Al", "2g", 0, 0.5, 0.7566]], "relaxed_in": "r²SCAN", "starting_structure": "a calculated one from the Open Quantum Materials Database"}, "values": {"filled_shells": {"Ti 3d": {"electrons_per_atom": 3.0, "centre_eV": -2.14, "lower_mark_eV": -5.1, "upper_mark_eV": -0.2}, "Ni 3d": {"electrons_per_atom": 8.8, "centre_eV": -2.22, "lower_mark_eV": -3.4, "upper_mark_eV": -1.0}, "Pd 4d": {"electrons_per_atom": 9.2, "centre_eV": -4.13, "lower_mark_eV": -5.5, "upper_mark_eV": -2.4}, "Cu 3d": {"electrons_per_atom": 9.7, "centre_eV": -3.57, "lower_mark_eV": -4.5, "upper_mark_eV": -2.3}, "Al 3p": {"electrons_per_atom": 2.8, "centre_eV": -3.33, "lower_mark_eV": -6.2, "upper_mark_eV": -0.6}}, "states_at_the_fermi_level_per_eV_per_atom": 0.44, "mean_states_per_eV_per_atom_in_ranges_from_the_fermi_level": {"−1.5 to 0 eV": 0.66, "−0.3 to 0 eV": 0.67, "0 to 0.3 eV": 0.29, "0 to 1.5 eV": 0.74}, "shares_at_the_fermi_level_percent": {"Ti 3d": 53, "Al 3p": 13, "Ni 3d": 12, "Cu 3d": 8, "Pd 4d": 5, "the rest": 8}, "states_at_the_fermi_level_per_eV_per_atom_of_its_element": {"Ti 3d": 0.94, "Ni 3d": 0.42, "Pd 4d": 0.17, "Cu 3d": 0.15, "Al 3p": 0.24}}, "ground_state": {"method": "r²SCAN", "program": "our DFT code", "energy_above_hull_meV_per_atom": 1, "magnetic_order": "none"}, "notes_on_the_results": {"notes": ["Within 1.5 eV of the Fermi level the density of states, per eV and atom and averaged over about 0.1 eV, is highest (1.79) at +1.25 eV. Within 1.5 eV of the Fermi level it is lowest (0.23) at +0.30 eV."]}, "run_times": {"this_property": ["Our DFT code, r²SCAN single point with density of states (8 atoms, 486 k-points, 2,816-point k-mesh for the density of states): 27 s on 16 vCPUs (AMD EPYC)."]}}